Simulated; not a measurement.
{"formula": "Hg3Te2Se", "space_group": "Imm2", "property": "relaxed structure and formation energy", "method": {"name": "r²SCAN+rVV10", "program": "our DFT code", "known_error": "On compounds with a large volume per atom in our tests, it missed measured formation enthalpies by 0.06 eV per atom and volumes by 1.7% on average. Its competing phases and elements may have used any of our builds. Put on one zero, their energies agreed within 0.13 meV per atom in nine of ten, but about one magnetic run in fifty ended in another state."}, "notes": ["A learned potential took the relaxation's first steps, and DFT finished it. No distortion of lower symmetry was looked for, except any that an order of spins or orbitals brings, so the crystal may be unstable against one.", "The values with spin–orbit coupling rest on a further run, with no atom moved. All the others leave it out. In our tests on six compounds, our DFT code and VASP differed by 0.01 eV per atom on average in the coupling's effect on the formation energy.", "The hull is built from a list of measured and predicted phases of these elements, in the same method. Most of those were relaxed by a learned potential and then loosely by DFT, which in a few left the potential's cell as it was.", "A label such as Hg1 counts that element's sites, in the structure's order.", "Our list of phases has no other structure of this formula, so none was compared."], "caution": "Some of these results are doubtful; see the notes after them.", "values": {"formation_energy_eV_per_atom": -0.178, "energy_above_hull_meV_per_atom": 14, "cohesive_energy_eV_per_atom": 1.83, "band_gap_eV": 0.0, "states_at_fermi_level_per_eV_per_atom": 0.006, "unenhanced_sommerfeld_coefficient_mJ_per_K2_per_mol_of_atoms": 0.013, "density_g_per_cm3": 7.91, "volume_Å3_per_atom": 32.74, "magnetic_order": "none", "formation_energy_with_spin_orbit_eV_per_atom": -0.195, "band_gap_with_spin_orbit_eV": 0.0, "states_at_fermi_level_with_spin_orbit_per_eV_per_atom": 0.001, "dimensions_of_bonding": 3, "is_polar": true, "nearest_neighbours_Å": {"Hg–Se": 2.66, "Hg–Te": 2.81}, "neighbours": {"Hg1": "2 Se at 2.70 Å and 2 Te at 2.82 Å [HgSe₂Te₂ tetrahedron, angles 106 to 114°]", "Hg2": "1 Se at 2.66 Å and 3 Te (2 at 2.81 and 1 at 2.83 Å) [HgSeTe₃ tetrahedron]", "Te": "4 Hg (2 at 2.81, 1 at 2.82 and 1 at 2.83 Å)", "Se": "4 Hg (2 at 2.66 and 2 at 2.70 Å)"}, "lowest_mixture_of_other_formulas": [{"formula": "HgTe", "space_group": "F-43m", "share_of_atoms": 0.667, "formation_energy_eV_per_atom": -0.161, "structure_is_from": "the Materials Project"}, {"formula": "HgSe", "space_group": "P3_221", "share_of_atoms": 0.333, "formation_energy_eV_per_atom": -0.254, "structure_is_from": "the Materials Project"}], "energy_above_that_mixture_meV_per_atom": 14}, "structure": {"cell": {"a": 4.53, "b": 13.592, "c": 6.381}, "sites": [["Hg", "2a", 0, 0, 0], ["Hg", "4d", 0, 0.3414, 0.0251], ["Te", "4d", 0, 0.166, 0.2644], ["Se", "2b", 0, 0.5, 0.2698]], "relaxed_in": "r²SCAN+rVV10", "before_relaxation": {"source": "a calculated one from the Alexandria database", "space_group": "Imm2", "cell": {"a": 4.615, "b": 13.841, "c": 6.51}, "sites": [["Hg", "2a", 0, 0, 0], ["Hg", "4d", 0, 0.3408, 0.0237], ["Te", "4d", 0, 0.166, 0.2638], ["Se", "2b", 0, 0.5, 0.2679]]}}, "notes_on_the_results": {"notes": ["The states at the Fermi level are averaged over about 0.1 eV. The mesh of k-points doesn't resolve so few, so they and the Sommerfeld coefficient are only rough.", "Through its 2 Te and 2 Se, Hg1 shares corners with 12 Hg (Hg–Se/Te–Hg 109 to 114°). Through its 3 Te and 1 Se, Hg2 shares corners with 12 Hg (Hg–Se/Te–Hg 107 to 111°).", "The formation energy is relative to solid Hg, trigonal Te and trigonal Se.", "The HgSe in the mixture lies 24 meV per atom below its usual form, which is in space group F-43m (COD 9000047).", "The relaxed crystal is itself among the listed phases, one from Alexandria.", "No lower state came from starting with parallel spins.", "Any gap is under 0.05 eV, as the valence and conduction bands touch or nearly do. They are at most 0.01 eV apart.", "With spin–orbit coupling any gap is at most 0.03 eV.", "Its bands, in r²SCAN+rVV10, touch or overlap only slightly, and that functional can close a real gap."]}, "run_times": {"relaxation_and_ground_state": ["The learned potential PET-MAD, first guess at the structure, which DFT may not use (6 atoms): 15 s on 4 vCPUs (AMD EPYC).", "Our DFT code, r²SCAN+rVV10 single point, 5 runs (6 atoms): from 12 s (160 k-points, light settings) to 33 s (480 k-points) on 4 vCPUs (AMD EPYC), summing to 1.7 min.", "Our DFT code, r²SCAN+rVV10 relaxation (6 atoms, 192 k-points, 5 steps): 11 s on 16 vCPUs (AMD EPYC).", "Our DFT code, r²SCAN+rVV10 single point with band energies, 2 runs (6 atoms, 240 k-points): 11 s (bands at 220 k-points) and 26 s (bands at 640 k-points) on 16 vCPUs (AMD EPYC).", "Our DFT code, r²SCAN+rVV10 single point with band energies, 2 runs (6 atoms, 240 k-points): 14 s (bands at 11 k-points) and 20 s (bands at 17 k-points) on 4 vCPUs (AMD EPYC).", "Our DFT code, r²SCAN+rVV10 single point with density of states (6 atoms, 135 k-points, 1,080-point k-mesh for the density of states): 17 s on 16 vCPUs (AMD EPYC).", "Our DFT code, r²SCAN+rVV10+SOC single point with density of states (6 atoms, 135 k-points, 1,080-point k-mesh for the density of states): 78 s on 16 vCPUs (AMD EPYC).", "Our DFT code, r²SCAN+rVV10+SOC single point with band energies (6 atoms, 135 k-points, bands at 13 k-points): 16 s on 16 vCPUs (AMD EPYC).", "Together these used 53 vCPU-minutes."]}}